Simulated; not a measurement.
{"formula": "HoBiCd2O6", "space_group": "R3", "property": "effective masses", "method": {"name": "r²SCAN without spin–orbit coupling or phonons, as the bare bands' conductivity masses, averaged over each edge's carriers at 300 K", "program": "Our DFT code and BoltzTraP2 26.3.1"}, "notes": ["A carrier's mass is the harmonic mean over directions.", "The distance to the next band is the least at one k-point, among the states within 0.1 eV of the edge.", "Real 4f levels, which are left out, can lie within the gap, and then take the place of a band edge.", "The remaining notes are on the crystal's structure and ground state.", "Ho is calculated as trivalent, with its 4f electrons held in the core, so their moment and levels are left out. Its PAW file is pslibrary's, regenerated with an added f projector that was set by agreement with VASP.", "The gap of an oxide of Zn, Cd, In or tetravalent Sn in r²SCAN is often half the real one.", "The ground state's values with spin–orbit coupling are our DFT code's without it, plus the changes that VASP finds in r²SCAN, since our DFT code can't add it with our PAW files that hold 4f electrons in the core."], "caution": "Some of these results are doubtful; see the notes after them.", "values": {"electron_mass_mₑ": 0.29, "electron_masses_by_direction_mₑ": {"in the ab plane": 0.28, "along c": 0.3}, "electron_density_of_states_mass_mₑ": 0.28, "effective_density_of_conduction_states_at_300_K_per_cm3": 3.7e+18, "conduction_bottom_at": "Γ", "distance_to_the_next_conduction_band_eV": 3.21, "hole_mass_mₑ": 4.4, "hole_masses_by_direction_mₑ": {"in the ab plane": 4.3, "along c": 4.6}, "hole_density_of_states_mass_mₑ": 7.3, "effective_density_of_valence_states_at_300_K_per_cm3": 5e+20, "valence_top_at": "Γ", "distance_to_the_next_valence_band_eV": 0.0}, "structure": {"cell": {"a": 5.676, "c": 14.842}, "sites": [["Ho", "3a", 0, 0, 0], ["Bi", "3a", 0, 0, 0.495], ["Cd", "3a", 0, 0, 0.2762], ["Cd", "3a", 0, 0, 0.7794], ["O", "9b", 0.0482, 0.3409, 0.5657], ["O", "9b", 0.0572, 0.6903, 0.07]], "relaxed_in": "r²SCAN", "starting_structure": "a calculated one from the Alexandria database"}, "ground_state": {"method": "r²SCAN", "program": "our DFT code", "energy_above_hull_meV_per_atom": 0, "magnetic_order_without_4f_moments": "none"}, "notes_on_the_results": {"notes": ["Two bands meet at the valence top, to within 5 meV."], "on_the_method": {"known_error": "We have no test on bands as narrow as its holes', whose masses depend strongly on the functional, and whose real carriers often hop as small polarons."}}, "run_times": {"this_property": ["Our DFT code, r²SCAN single point with band energies, 4 runs (10 atoms, 4×4×4 k-mesh): from 8 s (bands at 1 k-point) to 31 s (bands at 88 k-points) on 4 vCPUs (Intel Xeon), summing to 85 s.", "Our DFT code, r²SCAN single point with band energies, 3 runs (10 atoms, 4×4×4 k-mesh): from 17 s (bands at 320 k-points) to 21 s (bands at 292 k-points) on 16 vCPUs (Intel Xeon), summing to 57 s.", "BoltzTraP2, band interpolation and Boltzmann transport (10 atoms, 5 bands, 506 irreducible k-points): 39 s on 4 vCPUs (AMD EPYC).", "Together these used 23 vCPU-minutes."]}}